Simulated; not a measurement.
{"formula": "CePdAl", "space_group": "P-62m", "property": "plasma frequency and Fermi velocity", "method": {"name": "r²SCAN", "program": "The DFT code and BoltzTraP2 26.3.1", "known_error": "In our tests on 28 metals, its plasma frequencies missed the measured ones by 13% in the median and were mostly too high, most of all in the magnets Fe and FeSn, at 1.7 and 2.6 times the measured."}, "notes": ["BoltzTraP2 interpolated the bands from 252 irreducible k-points. The sums over the Fermi surface are at 300 K, without spin–orbit coupling. The plasma frequency is Drude's, unscreened. All electrons are taken to have one mean free path λ, which isn't calculated. Correlations that make electrons heavier are left out.", "These are the figures of the magnetic order that is given, and can change much with that order.", "Where Ce's 4f states lie at the Fermi level, their correlation can make the real velocity and plasma frequency far lower.", "The remaining notes are on the crystal's structure and ground state.", "r²SCAN leaves the 4f electron of trivalent Ce at the Fermi level, which can make an insulator a metal. A partly filled 4f shell has several states in r²SCAN, and a calculation can end in one that is up to 0.1 eV per atom above the lowest.", "r²SCAN can give a metal moments that are too large, or that the real one lacks, and can choose the wrong order."], "caution": "The crystal's structure or ground state is in some doubt; see the notes after the results.", "structure": {"cell": {"a": 7.194, "c": 4.233}, "sites": [["Ce", "3f", 0.4229, 0, 0], ["Pd", "1a", 0, 0, 0], ["Pd", "2d", "1/3", "2/3", 0.5], ["Al", "3g", 0.7737, 0, 0.5]], "relaxed_in": "r²SCAN", "starting_structure": "a measured one from the Crystallography Open Database"}, "values": {"plasma_frequency_eV": 2.59, "rms_fermi_velocity_1e5_m_per_s": 2.08, "resistivity_times_mean_free_path_1e-16_ohm_m2": 19.9, "lowest_plasma_frequency_eV": 2.17, "highest_plasma_frequency_eV": 3.28, "resistivity_times_mean_free_path_along_best_axis_1e-16_ohm_m2": 12.4, "resistivity_times_mean_free_path_along_worst_axis_1e-16_ohm_m2": 28.6, "spin_polarisation_of_current_percent": -33}, "ground_state": {"method": "r²SCAN", "program": "dft", "energy_above_hull_meV_per_atom": 0, "magnetic_order": "ferromagnetic", "kind_of_order_is_decided_in_this_method": false}, "notes_on_the_results": {"notes": ["The plasma frequency is 2.17 eV in the ab plane and 3.28 along c, with a root mean square of 2.59.", "The resistivity times λ is 28.6 × 10⁻¹⁶ Ω m² in the ab plane and 12.4 along c, with a harmonic mean of 19.9.", "The mean plasma frequency is 1.51 eV for the majority spin and 2.11 eV for the minority spin, which add in squares. In these sums the two spins have 0.90 and 0.35 states per eV and atom, with root-mean-square velocities of 1.42 and 3.21 × 10⁵ m/s. With one relaxation time, the current's spin polarisation is 33%, in favour of the minority spin.", "The remaining notes are on the crystal's structure and ground state.", "One structure of this formula that might lie lower, CePdAl (from the Materials Project, space group Pmmn, with 42 atoms in its primitive cell), went uncalculated, so the energy above the hull may be too low.", "The magnetic order is undecided, since the lowest states are too close to rank with confidence."]}, "run_times": {"this_property": ["r²SCAN single point with band energies, 5 runs (9 atoms, 576 k-points, spin-polarised): from 4.1 min (bands at 108 k-points) to 5.0 min (bands at 320 k-points) on 16 vCPUs (AMD EPYC), summing to 23 min.", "BoltzTraP2, band interpolation and Boltzmann transport, 3 runs (9 atoms, 16 bands): from 5 s (108 irreducible k-points) to 9 s (252 irreducible k-points) on 4 vCPUs, summing to 20 s.", "Together these used 6.2 vCPU-hours."]}}